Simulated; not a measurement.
{"formula": "VOF3", "space_group": "Pna2_1", "property": "effective masses", "method": {"name": "r²SCAN+rVV10 without spin–orbit coupling or phonons, as the bare bands' conductivity masses, averaged over each edge's carriers at 300 K", "program": "The DFT code and BoltzTraP2 26.3.1"}, "notes": ["The layers lie in the bc plane.", "A carrier's mass is the harmonic mean over directions.", "The distance to the next band is the least at one k-point, among the states within 0.1 eV of the edge.", "Values are capped at 50 mₑ. A heavier mass is only rough, and the interpolation's noise can make it far too light.", "Coordinates of k are in the reciprocal axes of the conventional cell.", "The remaining notes are on the crystal's structure and ground state.", "In our tests on thirteen oxides of pentavalent V, the gap in r²SCAN was from 13% narrower than the measured one to 30% wider, and more often wider."], "caution": "Some of these results are doubtful; see the notes after them.", "structure": {"cell": {"a": 9.281, "b": 5.577, "c": 4.804}, "sites": [["V", "4a", 0.2339, 0.0294, 0], ["O", "4a", 0.1763, 0.2357, 0.1933], ["F", "4a", 0.0862, 0.5071, 0.5906], ["F", "4a", 0.0976, -0.0049, 0.754], ["F", "4a", 0.1855, 0.7606, 0.2052]], "relaxed_in": "r²SCAN+rVV10", "starting_structure": "a calculated one from the Materials Project"}, "values": {"electron_mass_mₑ": 25, "electron_masses_by_direction_mₑ": {"along b": 20, "along c": 28, "along a": 29}, "electron_mass_within_layers_mₑ": 23, "electron_density_of_states_mass_mₑ": 29, "effective_density_of_conduction_states_at_300_K_per_cm3": 3.9e+21, "conduction_bottom_at": "zone-boundary point k = (0.5, 0.5, 0.5)", "distance_to_the_next_conduction_band_eV": 0.0, "hole_mass_mₑ": 20, "hole_masses_by_direction_mₑ": {"along b": 11, "along c": 20, "along a": "over 50"}, "hole_mass_within_layers_mₑ": 14, "hole_density_of_states_mass_mₑ": 28, "effective_density_of_valence_states_at_300_K_per_cm3": 3.8e+21, "valence_top_at": "near k = (0.33, 0.5, 0.28)", "distance_to_the_next_valence_band_eV": 0.0}, "ground_state": {"method": "r²SCAN+rVV10", "program": "dft", "energy_above_hull_meV_per_atom": 39, "magnetic_order": "none"}, "notes_on_the_results": {"notes": ["Two bands meet at the conduction bottom, to within 5 meV.", "Holes, whose edge lies at a point near k = (0.33, 0.5, 0.28): 11.3 mₑ along b, 20.2 along c and 72 along a, with a harmonic mean of 19.7. Within the layers the mass runs from 11.3 mₑ along b to 20.2 along c, with a harmonic mean of 14.5. Their density-of-states mass, with all bands and valleys, is 28.2 mₑ. At the edge's own wavevector, the next band lies 0.03 eV lower. Among the states within 0.1 eV of the edge, that vertical distance falls to zero.", "HSE06 puts the conduction bottom near k = (0, 0.18, 0), so the electrons' masses may differ from these.", "The remaining notes are on the crystal's structure and ground state.", "The crystal's relaxation moved far from the starting structure.", "The crystal lies 39 meV per atom above another structure of this formula, one from our own calculations in space group P2_1/c.", "Another structure of this formula, one from the Materials Project in space group P2_1/c, lies 22 meV per atom below the crystal."], "on_the_method": {"known_error": "We have no test on bands as narrow as its electrons' and holes', whose masses depend strongly on the functional, and whose real carriers often hop as small polarons."}}, "run_times": {"this_property": ["r²SCAN+rVV10 single point with band energies, 5 runs (20 atoms, 36 k-points): from 14 s (bands at 50 k-points) to 98 s (bands at 320 k-points) on 16 vCPUs (Intel Xeon), summing to 3.8 min.", "r²SCAN+rVV10 single point with band energies (20 atoms, 36 k-points, bands at 2 k-points): 19 s on 4 vCPUs (Intel Xeon).", "BoltzTraP2, band interpolation and Boltzmann transport (20 atoms, 11 bands, 527 irreducible k-points): 9 s on 4 vCPUs (AMD EPYC).", "Together these used 63 vCPU-minutes."]}}